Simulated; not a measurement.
{"formula": "NaTl2YF6", "space_group": "C2/m", "property": "relaxed structure and formation energy", "method": {"name": "r²SCAN", "program": "our DFT code", "known_error": "On oxides and halides in our tests, it missed measured formation enthalpies by 0.07 eV per atom and volumes by 1% on average. Its competing phases and elements may have used any of our builds. Put on one zero, their energies agreed within 0.13 meV per atom in nine of ten, but about one magnetic run in fifty ended in another state."}, "notes": ["The values with spin–orbit coupling rest on a further run, with no atom moved. All the others leave it out. In our tests on six compounds, our DFT code and VASP differed by 0.01 eV per atom on average in the coupling's effect on the formation energy.", "The hull is built from a list of measured and predicted phases of these elements, in the same method. Most of those were relaxed by a learned potential and then loosely by DFT, which in a few left the potential's cell as it was.", "In our tests the cohesive energies of 22 transition metals missed by 0.4 eV per atom on average, and a compound carries its elements' errors in proportion.", "Without spin–orbit coupling, which lowers free atoms of Tl, Pb, Bi and Po, the cohesive energy is too high.", "A label such as F1 counts that element's sites, in the structure's order.", "The formation energy is relative to bcc Na, hcp Tl, hcp Y (ferromagnetic in r²SCAN, unlike the real metal; the moments lower that metal by about 40 meV per Y atom) and F₂ molecules.", "Our list of phases has no other structure of this formula, so none was compared.", "The gap of a halide in r²SCAN is typically 25 to 35% too narrow, by our tests.", "With spin–orbit coupling a gap in r²SCAN is usually too narrow, so it needn't be nearer the real one than the gap without."], "structure": {"cell": {"a": 10.776, "b": 6.21, "c": 6.275, "beta": 125.51}, "sites": [["Na", "2a", 0, 0, 0], ["Tl", "4i", 0.2504, 0, 0.7584], ["Y", "2d", 0, 0.5, 0.5], ["F", "4i", 0.2563, 0, 0.315], ["F", "8j", 0.034, 0.2548, 0.7762]], "relaxed_in": "r²SCAN", "before_relaxation": {"source": "a calculated one from the Alexandria database", "space_group": "P2_1/c", "cell": {"a": 6.354, "b": 6.356, "c": 10.998, "beta": 125.22}, "sites": [["Na", "2a", 0, 0, 0], ["Tl", "4e", 0.2459, 0.0195, 0.7498], ["Y", "2d", 0.5, 0, 0.5], ["F", "4e", 0.2005, 0.2125, 0.4704], ["F", "4e", 0.2579, 0.729, 0.4685], ["F", "4e", 0.3177, 0.0119, 0.2588]]}}, "values": {"formation_energy_eV_per_atom": -3.123, "energy_above_hull_meV_per_atom": 37, "cohesive_energy_eV_per_atom": 4.59, "band_gap_eV": 4.76, "gap_is_direct": false, "least_direct_gap_eV": 4.78, "density_g_per_cm3": 6.17, "volume_Å3_per_atom": 17.09, "magnetic_order": "none", "formation_energy_with_spin_orbit_eV_per_atom": -3.083, "band_gap_with_spin_orbit_eV": 4.53, "least_direct_gap_with_spin_orbit_eV": 4.55, "dimensions_of_bonding": 3, "is_polar": false, "nearest_neighbours_Å": {"Y–F": 2.17, "Na–F": 2.28, "Tl–F": 2.82}, "neighbours": {"Na": "6 F at 2.28 Å [NaF₆ octahedron]", "Tl": "12 F at 2.82 to 3.46 Å [distorted TlF₁₂ cuboctahedron]", "Y": "6 F at 2.17 Å [YF₆ octahedron]", "F1": "1 Y at 2.17 Å, 1 Na at 2.28 Å and 3 Tl (1 at 2.82 and 2 at 3.13 Å)", "F2": "1 Y at 2.17 Å, 1 Na at 2.28 Å and 4 Tl (2 at 2.87 to 2.89 and 2 at 3.35 to 3.36 Å)"}, "shortest_distances_of_other_pairs_Å": {"Na–Tl": 3.79, "Tl–Y": 3.79}, "lowest_mixture_of_other_formulas": [{"formula": "NaYF4", "space_group": "P3", "share_of_atoms": 0.6, "formation_energy_eV_per_atom": -4.011, "structure_is_from": "the Materials Project"}, {"formula": "TlF", "space_group": "Pbcm", "share_of_atoms": 0.4, "formation_energy_eV_per_atom": -1.882, "structure_is_from": "the Materials Project"}], "energy_above_that_mixture_meV_per_atom": 37}, "notes_on_the_results": {"notes": ["DFT reaches this structure both by itself and after a learned potential has taken the relaxation's first steps. No distortion of lower symmetry was looked for, except any that an order of spins or orbitals brings, so the crystal may be unstable against one.", "The crystal's relaxation began in space group P2_1/c with 20 atoms in the primitive cell, and ended within 0.03 Å of the higher symmetry of space group C2/m.", "Through its 6 F, Na shares faces with 8 Tl, and corners with 6 Y. Through its 12 F, Tl shares faces with 4 Na, 6 Tl and 4 Y, and corners with 12 Tl. Through its 6 F, Y shares faces with 8 Tl, and corners with 6 Na.", "No moments survive from a start with parallel spins.", "The band gap is indirect, from the zone-boundary point k = (0.5, 0.5, −0.5) to the zone-boundary point k = (1, 0, 0). The least direct gap lies at the zone-boundary point k = (1, 0, 0). Here k is in the reciprocal axes of the conventional cell."]}, "run_times": {"relaxation_and_ground_state": ["The learned potential PET-MAD, first guess at the structure, which DFT may not use (20 atoms): 14 s on 4 vCPUs (AMD EPYC).", "Our DFT code, r²SCAN single point, 5 runs: from 8 s (10 atoms, 48 k-points) to 24 s (20 atoms, 36 k-points, spin-polarised) on 4 vCPUs (Intel Xeon), summing to 77 s.", "Our DFT code, r²SCAN relaxation, 3 runs (20 atoms): from 7 s (18 k-points, 7 steps) to 20 s (36 k-points, 9 steps) on 16 vCPUs (Intel Xeon), summing to 42 s.", "Our DFT code, r²SCAN relaxation (10 atoms, 60 k-points, 2 steps): 8 s on 4 vCPUs (Intel Xeon).", "Our DFT code, r²SCAN single point with band energies, 2 runs (10 atoms, 60 k-points): 13 s (bands at 42 k-points) and 15 s (bands at 116 k-points) on 4 vCPUs (Intel Xeon).", "Our DFT code, r²SCAN+SOC single point with band energies, 2 runs (10 atoms, 48 k-points): 6 s (bands at 11 k-points) and 10 s (with a search for the band edges over many further k-points) on 16 vCPUs (Intel Xeon).", "Together these used 24 vCPU-minutes."]}}